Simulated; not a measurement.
{"formula": "Hf2CoB2", "space_group": "P4/mbm", "property": "electric field gradients and quadrupole couplings", "method": {"name": "r²SCAN", "program": "dft", "known_error": "In our tests on 74 crystals, none a known magnet or with a U, 83 quadrupole couplings lay typically 10% from the measured ones, but small ones can be far off, and in four salts with nearly degenerate d orbitals Fe's Mössbauer splittings were mostly 1.6 to 3 times too large."}, "notes": ["The gradients are for atoms at rest. Vzz is the tensor's principal value of largest size. A coupling is the size of eQVzz/h, for the isotope's tabulated quadrupole moment Q (Stone, IAEA, INDC(NDS)-0833, 2021).", "Spin–orbit coupling is left out, which can move the gradients at and beside Hf. In our tests it moved some heavy elements' by next to nothing, and Bi's in Bi₂Se₃ by over half.", "The gradients are those of the magnetic state, whose order, uneven filling of the orbitals or slight distortion can give a site a gradient or an asymmetry that the structure's symmetry forbids. Where it makes a site's atoms differ, the largest is given. An NQR line leaves out the hyperfine field of that order, which would split it.", "The remaining notes are on the crystal's structure and ground state.", "r²SCAN puts the magnetic metals Cr, Fe and Co too low in energy beside many of their compounds, so one that has been made can seem unstable, most of all where that element is among its competing phases.", "r²SCAN can give a metal moments that are too large, or that the real one lacks, and can choose the wrong order."], "caution": "Some of these results are doubtful; see the notes after them.", "values": {"sites": {"Hf": {"Vzz_1e21_V_per_m2": -14.8, "asymmetry": 0.95, "isotope": "177Hf", "quadrupole_coupling_size_MHz": 1205, "highest_NQR_line_MHz": 233}, "Co": {"Vzz_1e21_V_per_m2": 2.35, "asymmetry": 0.0, "isotope": "59Co", "quadrupole_coupling_size_MHz": 23.9, "highest_NQR_line_MHz": 5.11}, "B": {"Vzz_1e21_V_per_m2": 0.41, "asymmetry": 0.43, "Vzz_axis": "at right angles to c", "isotope": "11B", "quadrupole_coupling_size_MHz": 0.402, "highest_NQR_line_MHz": 0.207}}}, "structure": {"cell": {"a": 6.087, "c": 3.356}, "sites": [["Hf", "4g", 0.1831, 0.6831, 0], ["Co", "2b", 0, 0, 0.5], ["B", "4h", 0.3973, 0.8973, 0.5]], "relaxed_in": "r²SCAN", "starting_structure": "a calculated one from the Alexandria database"}, "ground_state": {"method": "r²SCAN", "program": "dft", "energy_above_hull_meV_per_atom": 79, "magnetic_order": "ferromagnetic"}, "notes_on_the_results": {"notes": ["By Löwdin's projections, B's p orbital along the axis of Vzz holds 0.94 electrons, and the two across it 0.92 each on average. These counts move charge from anions to cations, so they compare only between sites with like neighbours, and to about 0.03 electron. In our tests an imbalance of under 0.2 electron followed the gradient poorly.", "At Hf and Co, a coarser mesh of k-points may change the gradient by up to a quarter, or by 0.04 × 10²¹ V/m² where it is small.", "Where the asymmetry is near 1, Vzz's sign and axis say little."]}, "run_times": {"this_property": ["r²SCAN single point with electric field gradients, 2 runs (10 atoms, spin-polarised): 45 s (1,536 k-points) and 2.0 min (3,136 k-points) on 16 vCPUs (Intel Xeon).", "r²SCAN single point (10 atoms, 784 k-points, spin-polarised): 42 s on 16 vCPUs (Intel Xeon).", "Together these used 55 vCPU-minutes."]}}